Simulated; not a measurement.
{"formula": "Sr3Cu2IrO9", "space_group": "P-3m1", "property": "plasma frequency and Fermi velocity", "method": {"name": "r²SCAN", "program": "The DFT code and BoltzTraP2 26.3.1", "known_error": "In our tests on 28 metals, its plasma frequencies missed the measured ones by 13% in the median and were mostly too high, most of all in the magnets Fe and FeSn, at 1.7 and 2.6 times the measured."}, "notes": ["BoltzTraP2 interpolated the bands from 449 irreducible k-points. The sums over the Fermi surface are at 300 K, without spin–orbit coupling. The plasma frequency is Drude's, unscreened. All electrons are taken to have one mean free path λ, which isn't calculated. Correlations that make electrons heavier are left out.", "These are the figures of the magnetic order that is given, and can change much with that order.", "The remaining notes are on the crystal's structure and ground state.", "Without a U, r²SCAN can turn an insulating oxide or halide with moments into a metal.", "The magnetic orders were compared without spin–orbit coupling, which is strong on Ir, and can change which is lowest.", "r²SCAN can give a metal moments that are too large, or that the real one lacks, and can choose the wrong order."], "caution": "Some of these results are doubtful; see the notes after them.", "structure": {"cell": {"a": 5.489, "c": 6.781}, "sites": [["Sr", "1a", 0, 0, 0], ["Sr", "2d", "1/3", "2/3", 0.3208], ["Cu", "2d", "1/3", "2/3", 0.8437], ["Ir", "1b", 0, 0, 0.5], ["O", "3e", 0.5, 0, 0], ["O", "6i", 0.165, 0.835, 0.6628]], "relaxed_in": "r²SCAN", "starting_structure": "a calculated one from the Alexandria database"}, "values": {"plasma_frequency_eV": 0.67, "rms_fermi_velocity_1e5_m_per_s": 1.21, "resistivity_times_mean_free_path_1e-16_ohm_m2": 168, "lowest_plasma_frequency_eV": 0.21, "highest_plasma_frequency_eV": 0.81, "resistivity_times_mean_free_path_along_best_axis_1e-16_ohm_m2": 119, "resistivity_times_mean_free_path_along_worst_axis_1e-16_ohm_m2": 970}, "ground_state": {"method": "r²SCAN", "program": "dft", "energy_above_hull_meV_per_atom": 52, "magnetic_order": "antiferromagnetic", "kind_of_order_is_decided_in_this_method": false}, "notes_on_the_results": {"notes": ["The plasma frequency is 0.81 eV in the ab plane and 0.21 along c, with a root mean square of 0.67. On their own k-mesh, these sums have 0.14 states per eV and atom at the Fermi level.", "The resistivity times λ is 119 × 10⁻¹⁶ Ω m² in the ab plane and 970 along c, with a harmonic mean of 168.", "In this method it has few carriers, whose number rests on a slight overlap of the bands, so these figures are only rough.", "The remaining notes are on the crystal's structure and ground state.", "The magnetic order is undecided, since the lowest states are too close to rank with confidence."]}, "run_times": {"this_property": ["r²SCAN single point with band energies, 8 runs (30 atoms, 243 k-points, spin-polarised): from 34 s (bands at 69 k-points) to 3.9 min (bands at 320 k-points) on 16 vCPUs, summing to 17 min.", "BoltzTraP2, band interpolation and Boltzmann transport, 4 runs (30 atoms, 10 bands): from 2 s (31 irreducible k-points) to 5 s (449 irreducible k-points) on 4 vCPUs (AMD EPYC), summing to 12 s.", "Together these used 4.6 vCPU-hours."]}}